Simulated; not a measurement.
{"formula": "Li2O2", "space_group": "P6_3/mmc", "property": "quasiparticle band gap", "method": {"name": "G₀W₀ from r²SCAN, without phonons or spin–orbit coupling", "program": "dft", "known_error": "In our tests on 25 oxides such as SnO₂, CaO and LaAlO₃, G₀W₀ from r²SCAN missed 12 measured band gaps by 0.4 eV on average, either way, and lay 0.3 above 13 edges of absorption."}, "notes": ["Excitons absorb light below this gap: by some tens of meV in a covalent semiconductor, by up to several tenths of an eV in an oxide, and by 1 to 4 eV where molecular ions or separate groups, such as NO₂⁻ or VO₄³⁻, hold them.", "The DFT code gives the quasiparticle levels, and our own scripts extrapolate them in plane waves and k-points and interpolate them onto a denser mesh of k-points."], "caution": "Some of these results are doubtful; see the notes after them.", "values": {"band_gap_eV": 6.14, "gap_type": "direct, or nearly so", "valence_top_at": "Γ", "conduction_bottom_at": "Γ", "least_direct_gap_eV": 6.14, "numerical_error_eV": 0.06, "quasiparticle_weight_at_valence_top": 0.79, "quasiparticle_weight_at_conduction_bottom": 0.81, "gap_between_the_same_states_in_r²SCAN_eV": 2.84, "gap_between_the_same_states_with_bare_exchange_eV": 14.3}, "measured": ["Measured: optical gap 3.0 eV (powder, 295 K, UV/Vis diffuse reflectance)."], "structure": {"cell": {"a": 3.112, "c": 7.595}, "sites": [["Li", "2a", 0, 0, 0], ["Li", "2c", "1/3", "2/3", 0.25], ["O", "4f", "1/3", "2/3", 0.6494]], "relaxed_in": "r²SCAN", "starting_structure": "a calculated one from the Materials Project"}, "ground_state": {"method": "r²SCAN", "program": "dft", "energy_above_hull_meV_per_atom": 0, "band_gap_eV": 2.83, "magnetic_order": "none"}, "notes_on_the_results": {"notes": ["Other k-points, in another valley or along a flat band, lie so near an edge in energy that whether the gap is direct is too close to tell.", "On 144 k-points, with the screening and the empty bands cut off at 100 eV, G₀W₀'s gap is an unconverged 5.85 eV. Extrapolating the mesh, from 72 and 144 points, changes that by 0.00 eV. Extrapolating the basis, by runs with harder PAW files and cutoffs of up to 400 eV on a coarser mesh, and by a remainder that is fitted to higher cutoffs in small cells, changes it by +0.29 eV. The numerical error is about ±0.06 eV, mostly from the basis.", "G₀W₀ more than doubles r²SCAN's gap, so it depends more than usual on that start. In our tests on 14 such crystals, a start from HSE06 gave 0.1 to 1.3 eV more, with a median of 0.45."]}, "run_times": {"this_property": ["G₀W₀@r²SCAN quasiparticle energies with their ground state, 6 runs (8 atoms): from 6 s (9 k-points, 163 bands, 100 eV screening cutoff) to 3.8 min (9 k-points, 1,175 bands, 400 eV screening cutoff) on 4 vCPUs (Intel Xeon), summing to 9.8 min.", "r²SCAN single point with band energies (8 atoms, 192 k-points, bands at 17 k-points): 2 s on 4 vCPUs (Intel Xeon).", "Together these used 39 vCPU-minutes."]}}